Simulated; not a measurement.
{"formula": "Ca5Ga2N4", "space_group": "Cmce", "property": "surface energy and work function", "of": {"face": "(0 0 1)", "termination": "Ga, with Ca at 0.27 Å beneath it as cut"}, "method": {"name": "r²SCAN on a slab", "program": "dft", "known_error": "In our r²SCAN tests on four faces of Fe and Ni, work functions were 0.25 to 1.0 eV too low, and Fe's mean surface energy matched measurement; other magnets' are untested."}, "notes": ["The slab was started in the crystal's magnetic order, and no other was tried at the face.", "The surface stress is rough: in our test on one face of a metal, it went from 0.8 to 1.9 N/m with the mesh and the thickness.", "The cut breaks 7.4 Ca–N (2.45 Å) bonds per nm², for the two new faces together.", "The slab is bare and stoichiometric. A learned potential (PET-OMat) chose its cut and starting positions, from which r²SCAN relaxed it. A reconstruction may have been missed, and no other thickness was tried.", "The remaining notes are on the crystal's structure and ground state.", "r²SCAN can give a metal moments that are too large, or that the real one lacks, and can choose the wrong order."], "caution": "Some of these results are doubtful; see the notes after them.", "values": {"surface_energy_J_per_m2": 1.0, "work_function_eV": 3.73, "tensile_surface_stress_averaged_over_directions_N_per_m": 1.7, "outer_atoms_move_out_from_slab_middle_A": {"Ga": 0.08}}, "structure": {"cell": {"a": 4.845, "b": 11.107, "c": 14.264}, "sites": [["Ca", "4a", 0, 0, 0], ["Ca", "8f", 0, 0.1157, 0.3267], ["Ca", "8f", 0, 0.2283, 0.5802], ["Ga", "8f", 0, 0.0929, 0.808], ["N", "8f", 0, 0.0794, 0.1572], ["N", "8f", 0, 0.1943, 0.9191]], "relaxed_in": "r²SCAN", "starting_structure": "a calculated one from the Materials Project", "slab": {"atoms": 22, "thickness_A": 14.3, "surface_cell": {"a": 4.84, "b": 6.06, "gamma": 66.4}}}, "ground_state": {"method": "r²SCAN", "program": "dft", "energy_above_hull_meV_per_atom": 0, "magnetic_order": "ferromagnetic", "kind_of_order_is_decided_in_this_method": false}, "notes_on_the_results": {"notes": ["The final run, on a finer mesh than the relaxation's, leaves forces of up to 0.11 eV/Å, so the moves are rough.", "Another cut of this face gives 0.99 J/m².", "The remaining notes are on the crystal's structure and ground state.", "The magnetic order is undecided, since no order with opposed spins was tried."]}, "run_times": {"this_property": ["The learned potential PET-OMat, first guess at the structure, which DFT may not use (22 atoms): 12 s on 4 vCPUs (AMD EPYC).", "The learned potential PET-OMat, screening and relaxations of candidate slabs, 4 runs: from 52 s (at most 96 atoms, 1 face) to 5.0 min (at most 96 atoms, 12 faces) on 16 vCPUs, summing to 10 min.", "r²SCAN relaxation in a fixed cell, 5 runs (spin-polarised, cell with vacuum): from 96 s (22 atoms, 64 k-points, 5 steps) to 7.9 min (110 atoms, 12 k-points, 5 steps) on 16 vCPUs (AMD EPYC), summing to 25 min.", "r²SCAN single point, 9 runs (spin-polarised): from 77 s (22 atoms, 576 k-points) to 5.5 min (44 atoms, 48 k-points, cell with vacuum) on 16 vCPUs, summing to 31 min.", "Together these used 18 vCPU-hours.", "These runs were for 5 cuts of its faces together."]}}